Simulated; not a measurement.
{"formula": "FrTiTe2", "space_group": "C2/c", "property": "refractive index and optical absorption", "method": {"name": "r²SCAN+rVV10 by independent particles, moved to HSE06's gap, without excitons, local fields, phonons or spin–orbit coupling", "program": "dft", "known_error": "We have no test on magnets, and in our tests on 54 other crystals with direct gaps over 1.2 eV, it missed the refractive index measured below the gap by 3% on average."}, "notes": ["HSE06 can hold up moments and open a false gap in a compound that is really a metal, as many with one d electron or a mixed valence are.", "The onsets share the error of HSE06's gap. In our tests on 44 magnetic insulators of 3d metals, HSE06 missed the measured gap, mostly an edge of absorption, by 0.7 eV on average, and was usually too wide.", "The remaining notes are on the crystal's structure and ground state.", "Nearly all the compounds of Fr from which the hull is built are copies of like elements' compounds, so a missing competing phase is likelier than usual.", "Without a U, the gap in r²SCAN+rVV10 of a compound with moments on an open d shell can be several times too narrow.", "r²SCAN+rVV10 can choose the wrong magnetic order, or give one to a crystal that really has none."], "caution": "Some of these results are doubtful; see the notes after them.", "structure": {"cell": {"a": 8.22, "b": 13.695, "c": 6.486, "beta": 113.11}, "sites": [["Fr", "4e", 0, 0.145, 0.25], ["Ti", "4e", 0, 0.5018, 0.25], ["Te", "8f", 0.199, 0.3908, 0.1023]], "relaxed_in": "r²SCAN+rVV10", "starting_structure": "a guess, made by putting other elements into another crystal's structure, with its cell estimated from like compounds, by learned potentials and a fit to DFT's volumes"}, "values": {"refractive_index_at_long_wavelengths": 2.32, "electronic_permittivity": 5.36, "refractive_index_at_589_nm": 2.6, "refractive_index_at_589_nm_by_polarisation": {"along b": 2.34, "perpendicular to the bc plane": 2.37, "along c": 3.03}, "birefringence_at_long_wavelengths": 0.37, "birefringence_at_589_nm": 0.698, "abbe_number": null, "onset_of_direct_absorption_at_1_per_μm_eV": 2.28, "onset_above_band_gap_eV": 0.41, "onset_of_direct_absorption_at_10_per_μm_eV": 2.85, "direct_absorption_at_589_nm_per_μm": 0.31, "efficiency_of_an_ideal_solar_cell_0.5_μm_thick_by_direct_absorption_percent": 14.2}, "ground_state": {"method": "r²SCAN+rVV10", "program": "dft", "energy_above_hull_meV_per_atom": 0, "magnetic_order": "ferromagnetic", "kind_of_order_is_decided_in_this_method": false}, "notes_on_the_results": {"notes": ["Every transition is moved up by 1.04 eV, which makes the least direct gap 2.00 eV, as in HSE06. The band gap in HSE06 is 1.87 eV, and without phonons nothing is absorbed between the two.", "The transition across r²SCAN+rVV10's least direct gap, at Γ, is forbidden or nearly so: its Kane energy 2|p|²/m is under 0.01 eV. The first transition at that point whose mean Kane energy is 1 eV or more lies 0.52 eV higher.", "Some polarisation reaches 1 per μm at 2.24 eV, and at 2.47 eV all of them do, a spread of 0.23 eV. The first polarisation lies at 10° from c and the last nearly perpendicular to the bc plane, 88° apart. In between, the strongest absorption falls back to 1.8 per μm, at 2.41 eV.", "Up to 9 eV, the mean ε₂, smoothed by 0.1 eV, has peaks of 5.9 at 3.0 eV, 6.0 at 4.5 eV and 4.8 at 6.8 eV.", "Light of 589 nm lies above the direct gap, so the index there is the real part of a complex one, which we haven't tested and which can change fast with the wavelength. The mean index rises by 0.3598 from 656 to 486 nm, for an Abbe number of 4.5, which doesn't count, since the crystal absorbs at or near those wavelengths.", "Sunlight (AM1.5G) offers 17.7 mA/cm² above the band gap of 1.87 eV, of which a film 500 nm thick on a mirror, with no reflection at its front, absorbs 9.9 by direct transitions. With only the radiative loss of a perfect absorber with that gap, a film's efficiency would be 14.2%. That is as uncertain as the absorption near the edge.", "The shift exceeds the gap that it corrects, so the strength of the absorption near the edge is uncertain. Where that absorption is strong, the index is uncertain too, even at long wavelengths. In a magnet one shift for all transitions is crude, and those within an ion's own shell, which colour many such crystals, are missing. If p, d or f levels of Te form a band edge, spin–orbit coupling mixes them, which can brighten a weak or forbidden transition, though not one that parity forbids, and can shrink the spread between polarisations.", "The remaining notes are on the crystal's structure and ground state.", "The magnetic order is undecided, since the lowest states are too close to rank with confidence."]}, "run_times": {"this_property": ["HSE06 single point with band energies (8 atoms, 24 k-points, bands at 9 k-points, spin-polarised): 46 s on 32 vCPUs (Intel Xeon).", "r²SCAN+rVV10 single point with independent-particle optics, 2 runs (8 atoms, 160 k-points, spin-polarised): 89 s (1 k-point for the optics, 25 empty bands) and 11 min (66 empty bands, k·p interpolation between the k-points) on 16 vCPUs (Intel Xeon).", "Together these used 3.8 vCPU-hours."]}}